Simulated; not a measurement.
{"material": "amorphous Si₇₈B₂₂ oxynitride with 12% N", "family": "silicate glasses and oxynitrides", "design": {"base": "Si", "second": "B", "second_percent": 22, "third": null, "third_percent": 0, "fourth": null, "fourth_percent": 0, "nitrogen": 12}, "nominal_atomic_percent": {"B": 7.91, "N": 7.69, "O": 56.38, "Si": 28.03}, "method": "One cell of this glass, which learned potentials quenched from the melt and DFT then relaxed. One cell's values scatter about the glass's. Springs kept the hot anions from pairing. So fast a quench leaves more disorder than a real glass has, and the composition may really crystallise or unmix. VASP then calculated the cells in r²SCAN+rVV10 at one k-point, without spin. A cell counts as relaxed if no force is over 0.15 eV/Å. A learned potential proposes how the ions follow a strain or a field, and directions in which it slides are pinned. That can leave one cell's modulus a fifth too high. The moduli are Voigt's averages, an upper bound. Neighbours are counted within 1.32 times the cation's usual distance to its three nearest anions, and their means are over the cations. The mean bond length averages each kind of bond's median. The formation energy is from the elements' crystals and molecules, whose runs had their own cutoff and k-meshes, with no correction. The electrons' responses are plain r²SCAN's. The spectrum is of independent electrons on a finer mesh, with the empty bands raised by HSE06's shift. Tauc's line is fitted where α is 30,000 to 200,000 per cm, and no gap is given where it ends well below the cells' lowest transitions. The index is at 633 nm, from ε∞ in a finite field, with that spectrum's dispersion.", "check_against_measurements": {"summary": "Against measurements on dense films and bulk glasses of oxides and oxynitrides, this method's mean error, and its root-mean-square error in a change, were: density 1% low and 5% (45 cases); Young's modulus 18% low and 21% (29 cases); index 1% high and 3% (34 cases); dielectric constant κ 3% low and 37% (76 cases); Tauc gap 13% low and 23% (31 cases, and 1 with no value). Over amorphous materials of all sorts, they were 1% high and 2% for 50 bond lengths, and 1% high and 13% for 53 coordination numbers. No formation energy or thermal conductivity was compared.", "properties": {"density": {"bar": "met", "least_change_taken_as_resolved": "12%"}, "Young's modulus": {"bar": "missed, with an error in a change of 21% (23% among films), against a bar of 11% and 64% for predicting no change", "least_change_taken_as_resolved": "26%"}, "refractive index": {"bar": "missed, with an error in a change of 4.1% among films, against a bar of 3.5% and 19% for predicting no change", "least_change_taken_as_resolved": "7%"}, "dielectric constant κ": {"bar": "missed, with an error in a change of 37% (45% among films), against a bar of 15% and 90% for predicting no change", "least_change_taken_as_resolved": "57%"}, "Tauc gap": {"bar": "missed, with an error in a change of 23%, against a bar of 9% and 39% for predicting no change", "least_change_taken_as_resolved": "26%"}, "mean bond length": {"bar": "missed, with an error in a change of 2.7% among films, against a bar of 2% and 22% for predicting no change", "least_change_taken_as_resolved": "4%"}, "mean coordination number": {"bar": "missed, with an error in a change of 13% (15% among films), against a bar of 10% and 69% for predicting no change", "least_change_taken_as_resolved": "17%"}}}, "caution": "Some of these results are doubtful; see the notes after them.", "atoms_in_the_cell": {"B": 8, "N": 8, "O": 58, "Si": 29}, "density_g_per_cm3": 2.178, "youngs_modulus_gpa": 64.144, "mean_coordination": 3.784, "mean_bond_length_angstrom": 1.6, "formation_energy_ev_per_atom": -2.576, "static_dielectric_constant": 3.931, "refractive_index": 1.508, "tauc_gap_ev": 6.832, "bulk_modulus_gpa": 39.245, "shear_modulus_gpa": 26.126, "electronic_dielectric_constant": 2.244, "hse06_gap_between_levels_at_gamma_ev": 4.673, "failures": [], "structure_from_the_learned_potential": {"cubic_cell_side_angstrom": 11.39, "positions_angstrom": {"B": [[4.596, 9.944, 7.697], [10.187, 3.842, 0.085], [10.768, 4.458, 3.443], [8.84, 9.004, 4.852], [7.243, 10.548, 0.283], [1.368, 7.724, 9.988], [6.451, 2.467, 2.801], [7.649, 6.188, 8.892]], "N": [[4.427, 10.918, 8.834], [7.041, 3.517, 1.964], [10.159, 9.671, 5.171], [10.53, 0.165, 10.188], [7.464, 2.128, 3.749], [7.39, 4.741, 8.806], [8.954, 4.417, 11.034], [4.441, 5.407, 8.444]], "O": [[6.006, 10.464, 11.104], [10.391, 5.559, 4.128], [8.203, 2.934, 6.17], [1.64, 0.19, 8.253], [0.972, 9.064, 9.889], [9.486, 0.981, 4.84], [9.832, 0.063, 7.195], [3.564, 9.543, 11.31], [1.277, 0.837, 0.125], [6.274, 4.809, 6.382], [0.702, 2.569, 9.585], [8.033, 0.283, 0.18], [3.904, 0.723, 11.117], [3.349, 4.071, 3.312], [6.806, 6.836, 8.037], [11.179, 4.666, 0.538], [8.906, 7.048, 0.997], [7.124, 0.507, 6.028], [0.559, 0.286, 5.626], [10.059, 9.106, 11.186], [1.867, 4.64, 8.495], [0.708, 4.212, 3.265], [9.813, 3.617, 2.915], [8.806, 7.648, 4.686], [10.438, 2.477, 0.094], [0.928, 8.54, 3.846], [4.657, 4.142, 1.037], [7.824, 4.751, 4.268], [2.866, 11.105, 1.89], [8.557, 2.141, 9.584], [0.139, 6.899, 1.961], [8.939, 5.529, 6.375], [2.095, 5.426, 1.372], [3.642, 8.985, 7.647], [3.286, 8.502, 2.44], [3.199, 2.214, 8.785], [6.757, 5.698, 0.352], [5.499, 10.002, 6.676], [10.043, 9.012, 2.33], [2.387, 7.167, 9.311], [5.128, 2.123, 2.759], [0.675, 6.903, 10.854], [7.979, 9.514, 7.137], [10.174, 9.334, 8.624], [2.325, 6.35, 3.812], [2.806, 2.341, 1.539], [2.524, 6.674, 6.883], [1.16, 9.257, 1.306], [8.135, 11.001, 9.157], [3.361, 8.402, 5.072], [8.37, 6.818, 9.877], [10.993, 7.196, 5.932], [1.309, 9.046, 6.409], [7.704, 9.446, 0.977], [6.48, 3.211, 10.767], [1.234, 2.484, 7.017], [7.641, 9.699, 4.724], [3.193, 0.721, 6.574]], "Si": [[9.109, 8.66, 1.0], [2.615, 7.902, 3.769], [4.031, 3.172, 2.161], [5.955, 5.374, 7.905], [3.264, 0.667, 8.257], [6.981, 10.288, 6.113], [0.16, 8.459, 2.284], [9.709, 6.428, 5.285], [7.85, 3.567, 9.946], [10.903, 9.81, 10.004], [8.831, 0.656, 10.189], [6.219, 4.19, 0.644], [8.205, 3.61, 3.182], [1.544, 0.906, 6.74], [2.717, 0.937, 0.812], [8.018, 1.605, 5.237], [8.3, 6.014, 11.29], [0.694, 5.952, 0.737], [2.765, 9.592, 1.336], [2.913, 5.913, 8.325], [9.04, 10.302, 8.032], [0.094, 1.523, 10.652], [2.732, 8.223, 6.582], [1.788, 3.039, 8.477], [4.516, 10.71, 10.56], [0.095, 8.638, 5.454], [10.359, 11.328, 5.674], [7.762, 4.483, 5.884], [2.089, 4.996, 2.953]]}}, "structure_relaxed_by_dft": {"cubic_cell_side_angstrom": 11.396, "positions_angstrom": {"B": [[4.604, 9.951, 7.703], [10.194, 3.847, 0.093], [10.76, 4.469, 3.432], [8.853, 9.026, 4.847], [7.244, 10.551, 0.282], [1.383, 7.73, 9.99], [6.444, 2.447, 2.799], [7.664, 6.202, 8.899]], "N": [[4.427, 10.923, 8.845], [7.038, 3.49, 1.95], [10.172, 9.684, 5.17], [10.532, 0.169, 10.194], [7.465, 2.104, 3.742], [7.399, 4.753, 8.808], [8.96, 4.417, 11.039], [4.461, 5.404, 8.475]], "O": [[6.002, 10.468, 11.124], [10.368, 5.589, 4.079], [8.202, 2.945, 6.15], [1.634, 0.187, 8.266], [0.976, 9.069, 9.898], [9.496, 0.987, 4.852], [9.843, 0.055, 7.203], [3.556, 9.55, 11.314], [1.28, 0.834, 0.115], [6.277, 4.827, 6.378], [0.694, 2.58, 9.593], [8.029, 0.287, 0.176], [3.909, 0.722, 11.133], [3.345, 4.064, 3.329], [6.811, 6.85, 8.048], [11.166, 4.687, 0.565], [8.92, 7.046, 1.001], [7.137, 0.512, 6.045], [0.568, 0.286, 5.633], [10.069, 9.107, 11.196], [1.88, 4.649, 8.509], [0.699, 4.217, 3.287], [9.811, 3.611, 2.911], [8.808, 7.669, 4.677], [10.449, 2.482, 0.101], [0.926, 8.551, 3.85], [4.659, 4.136, 1.049], [7.803, 4.735, 4.242], [2.867, 11.112, 1.896], [8.558, 2.143, 9.59], [0.158, 6.916, 1.964], [8.941, 5.532, 6.344], [2.097, 5.418, 1.384], [3.656, 8.989, 7.639], [3.27, 8.499, 2.433], [3.191, 2.211, 8.811], [6.765, 5.694, 0.354], [5.513, 10.021, 6.689], [10.042, 9.016, 2.339], [2.402, 7.178, 9.306], [5.118, 2.114, 2.764], [0.706, 6.9, 10.863], [7.994, 9.514, 7.132], [10.176, 9.33, 8.636], [2.311, 6.354, 3.824], [2.798, 2.345, 1.536], [2.558, 6.667, 6.887], [1.147, 9.282, 1.308], [8.14, 11.004, 9.16], [3.359, 8.413, 5.072], [8.384, 6.828, 9.888], [10.998, 7.197, 5.917], [1.309, 9.036, 6.425], [7.717, 9.451, 0.973], [6.479, 3.22, 10.76], [1.24, 2.485, 7.028], [7.657, 9.729, 4.721], [3.2, 0.713, 6.591]], "Si": [[9.119, 8.661, 1.002], [2.613, 7.905, 3.771], [4.021, 3.167, 2.171], [5.962, 5.384, 7.904], [3.266, 0.664, 8.28], [6.99, 10.296, 6.117], [0.158, 8.476, 2.288], [9.711, 6.441, 5.26], [7.854, 3.573, 9.946], [10.913, 9.815, 10.012], [8.833, 0.656, 10.194], [6.218, 4.185, 0.642], [8.201, 3.586, 3.163], [1.551, 0.905, 6.75], [2.714, 0.934, 0.815], [8.022, 1.601, 5.236], [8.309, 6.015, 11.3], [0.7, 5.957, 0.745], [2.758, 9.598, 1.334], [2.935, 5.916, 8.338], [9.047, 10.3, 8.037], [0.092, 1.526, 10.659], [2.74, 8.222, 6.586], [1.788, 3.05, 8.49], [4.516, 10.713, 10.571], [0.097, 8.646, 5.457], [10.372, 11.335, 5.678], [7.759, 4.492, 5.862], [2.084, 4.996, 2.97]]}}, "notes_on_the_results": {"known_limit": "Over the 6 cells of amorphous Si₇₈B₂₂ oxynitride with 12% N, 3 of the 49 B atoms have only two neighbours. The learned potential's fast quench often leaves such atoms, so boron's coordination here, and the properties that depend on it, needn't be a real glass's."}, "run_times": ["melt and quench on the learned potential PET-MAD-S 1.6 (with VASP's single points, to correct its pressure), 6 runs (100 to 103 atoms): 5,930 to 8,132 s each on 4 vCPUs (AMD EPYC).", "r²SCAN+rVV10 relaxation in VASP, 6 runs (100 to 103 atoms): 277 to 643 s each on 16 vCPUs (AMD EPYC, Intel Xeon).", "r²SCAN response to a field in VASP, 4 runs (100 to 103 atoms): 939 to 1,726 s each on 16 vCPUs (AMD EPYC, Intel Xeon).", "r²SCAN response to a field in VASP (again, by damped steps, as the Born charges had missed their sum rule) (100 atoms): 1,096 s on 16 vCPUs (Intel Xeon).", "r²SCAN+rVV10 force constants in VASP, 4 runs (100 to 103 atoms): 443 to 1,444 s each on 16 vCPUs (AMD EPYC, Intel Xeon).", "r²SCAN+rVV10 elastic constants in VASP, 6 runs (100 to 103 atoms): 627 to 1,060 s each on 16 vCPUs (AMD EPYC, Intel Xeon).", "HSE06 levels in VASP, 4 runs (100 to 103 atoms): 96 to 189 s each on 16 vCPUs (AMD EPYC).", "r²SCAN optical spectrum in VASP, 4 runs (100 to 103 atoms): 392 to 732 s each on 16 vCPUs (AMD EPYC)."]}